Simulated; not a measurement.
{"formula": "Ti2Pd3", "space_group": "Cmcm", "property": "vacancy", "of": {"defect": "Pd vacancy", "site": ["Pd", "8g", 0.1946, 0.719, 0.25], "charge": 0}, "method": {"name": "r²SCAN supercell, relaxed in a fixed cell", "program": "dft", "known_error": "In 25 pure metals the vacancy's energy was 0.3 eV from the measured one on average and up to 1.1 eV off; no alloy or metallic compound was checked, and of magnetic compounds only two oxides, whose O vacancies were 0.3 and 0.9 eV too high."}, "notes": ["It is in a supercell of 60 atoms that repeats every 10.0 Å.", "In the compound the chemical potential of Pd is at most its element's, and wherever it is lower, the vacancy costs less by as much.", "An element's sites are numbered in the order in which the structure lists them."], "structure": {"cell": {"a": 14.291, "b": 4.69, "c": 4.599}, "sites": [["Ti", "8g", 0.1079, 0.2303, 0.25], ["Pd", "4c", 0, 0.7039, 0.25], ["Pd", "8g", 0.1946, 0.719, 0.25]], "relaxed_in": "r²SCAN", "starting_structure": "a measured one from the Crystallography Open Database"}, "values": {"formation_energy_with_its_atom_put_in_its_element_eV": 2.05, "the_same_with_no_atom_moved_eV": 2.21, "element_as": "fcc Pd (space group Fm-3m, ferromagnetic in r²SCAN, unlike the real metal; the moments lower it by about 10 meV per atom)", "change_of_net_moment_muB": 0.0}, "ground_state": {"method": "r²SCAN", "program": "dft", "energy_above_hull_meV_per_atom": 0, "magnetic_order": "none"}, "notes_on_the_results": {"notes": ["Of the sites that DFT relaxed, the cheapest is Pd2.", "Relaxing moves the nearest atoms: 5 Ti by between 0.08 Å inwards and 0.04 Å outwards; 7 Pd by between 0.13 Å inwards and 0.01 Å outwards.", "A learned potential (PET-OMat) gave DFT its first guesses, and found no other low minimum by pushing the atoms around this vacancy. Also relaxed: Pd1, 0.42 eV higher (its largest move is Ti's 0.13 Å)."]}, "run_times": {"this_property": ["The learned potential PET-OMat, relaxations of a supercell with a vacancy (59 atoms, 2 defect positions): 19 s on 16 vCPUs (AMD EPYC).", "r²SCAN relaxation in a fixed cell, 3 runs (18 k-points, 4 steps): from 64 s to 2.5 min (both of those: 59 atoms) on 16 vCPUs (AMD EPYC), summing to 5.0 min.", "r²SCAN single point, 8 runs: from 20 s (10 atoms, 960 k-points) to 5.8 min (59 atoms, 18 k-points, spin-polarised) on 16 vCPUs (AMD EPYC), summing to 23 min.", "r²SCAN single point (10 atoms, 108 k-points): 15 s on 4 vCPUs (Intel Xeon).", "Together these used 7.7 vCPU-hours.", "Its runs, timed or not, include those on the perfect crystal, but not any shared ones behind its element's energy."]}}